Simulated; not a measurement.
{"formula": "BaMg3GeN4", "space_group": "Cm", "property": "Raman spectrum", "method": {"name": "harmonic modes at Γ, from force constants, Born charges and Raman tensors by perturbation theory in r²SCAN, with Placzek's formula for a powder's areas at 532 nm and 300 K, off resonance", "program": "The DFT code, with our own scripts for the modes, their symmetries and their areas", "known_error": "In our tests on 40 insulators, half of 110 measured Raman lines were met within 1.4%, and nine in ten within 7%; the line of largest area was the one that is measured strongest in 8 of 10 crystals (whose spectra we took from memory), and no efficiency was set against a measured one."}, "notes": ["Strongest means of largest area. Widths aren't calculated, and a narrow line may stand taller.", "Only a few kinds of bond are examined in naming a mode's motion, so it may also stretch others.", "Stability away from Γ wasn't calculated.", "The remaining notes are on the crystal's structure and ground state.", "The gap in r²SCAN is typically 20 to 30% too narrow, by our tests."], "caution": "Some of these results are doubtful; see the notes after them.", "structure": {"cell": {"a": 11.927, "b": 3.425, "c": 8.448, "beta": 134.58}, "sites": [["Ba", "2a", 0, 0, 0], ["Mg", "2a", 0.1858, 0, 0.5604], ["Mg", "2a", 0.3807, 0, 0.202], ["Mg", "2a", 0.6517, 0, 0.8329], ["Ge", "2a", 0.8116, 0, 0.4483], ["N", "2a", 0.259, 0, 0.8624], ["N", "2a", 0.4059, 0, 0.6244], ["N", "2a", 0.6205, 0, 0.3739], ["N", "2a", 0.7862, 0, 0.2087]], "relaxed_in": "r²SCAN", "starting_structure": "a calculated one, made by putting other elements into a structure from the Materials Project or the Crystallography Open Database and relaxing it with the learned potential PET-OMat"}, "values": {"lines_allowed_by_symmetry": 24, "strongest_line_cm-1": 739, "strongest_line_percent_of_area": 18, "strongest_line_efficiency_1e-9_per_cm_per_sr": 210, "total_efficiency_1e-9_per_cm_per_sr": 1200, "lines": [{"frequency_cm-1": 89, "symmetry": "A″", "area_percent_of_strongest": 23, "kinetic_energy_and_motion": "Ba 59%, Ge 18%"}, {"frequency_cm-1": 118, "symmetry": "A′", "area_percent_of_strongest": 16, "kinetic_energy_and_motion": "Ba 54%, Ge 24%"}, {"frequency_cm-1": 128, "symmetry": "A′", "area_percent_of_strongest": 8, "kinetic_energy_and_motion": "Ba 53%, Mg 24%"}, {"frequency_cm-1": 175, "symmetry": "A′", "area_percent_of_strongest": 36, "kinetic_energy_and_motion": "N 40%, Mg 36%, Ge 22%"}, {"frequency_cm-1": 196, "symmetry": "A″", "area_percent_of_strongest": 14, "kinetic_energy_and_motion": "Ge 45%, Mg 37%, N 18%"}, {"frequency_cm-1": 227, "symmetry": "A′", "area_percent_of_strongest": 13, "kinetic_energy_and_motion": "Mg 76%"}, {"frequency_cm-1": 260, "symmetry": "A″", "area_percent_of_strongest": 11, "kinetic_energy_and_motion": "Mg 62%, N 31%"}, {"frequency_cm-1": 271, "symmetry": "A′", "area_percent_of_strongest": 30, "kinetic_energy_and_motion": "Mg 63%, N 30%"}, {"frequency_cm-1": 278, "symmetry": "A″", "area_percent_of_strongest": 9, "kinetic_energy_and_motion": "Mg 66%, N 29%"}, {"frequency_cm-1": 299, "symmetry": "A′", "area_percent_of_strongest": 35, "kinetic_energy_and_motion": "N 41%, Mg 31%, Ge 26%"}, {"frequency_cm-1": 322, "symmetry": "A′", "area_percent_of_strongest": 9, "kinetic_energy_and_motion": "Mg 67%, N 27%"}, {"frequency_cm-1": 345, "symmetry": "A′", "area_percent_of_strongest": 49, "kinetic_energy_and_motion": "Mg 74%, N 17%"}, {"frequency_cm-1": 392, "symmetry": "A″", "area_percent_of_strongest": 36, "kinetic_energy_and_motion": "N 90%; stretches Ge–N"}, {"frequency_cm-1": 421, "symmetry": "A′", "area_percent_of_strongest": 36, "kinetic_energy_and_motion": "Mg 60%, N 32%"}, {"frequency_cm-1": 429, "symmetry": "A′", "area_percent_of_strongest": 30, "kinetic_energy_and_motion": "N 67%, Mg 21%"}, {"frequency_cm-1": 476, "symmetry": "A′", "area_percent_of_strongest": 29, "kinetic_energy_and_motion": "N 60%, Mg 36%"}, {"frequency_cm-1": 492, "symmetry": "A′", "area_percent_of_strongest": 21, "kinetic_energy_and_motion": "N 72%, Mg 25%"}, {"frequency_cm-1": 521, "symmetry": "A″", "area_percent_of_strongest": 3, "kinetic_energy_and_motion": "N 66%, Mg 33%"}, {"frequency_cm-1": 534, "symmetry": "A″", "area_percent_of_strongest": 25, "kinetic_energy_and_motion": "N 72%, Mg 28%"}, {"frequency_cm-1": 546, "symmetry": "A′", "area_percent_of_strongest": 9, "kinetic_energy_and_motion": "N 81%"}, {"frequency_cm-1": 555, "symmetry": "A″", "area_percent_of_strongest": 14, "kinetic_energy_and_motion": "N 67%, Mg 33%"}, {"frequency_cm-1": 588, "symmetry": "A′", "area_percent_of_strongest": 3, "kinetic_energy_and_motion": "N 82%, Mg 18%"}, {"frequency_cm-1": 654, "symmetry": "A′", "area_percent_of_strongest": 4, "kinetic_energy_and_motion": "N 91%; stretches Ge–N"}, {"frequency_cm-1": 739, "symmetry": "A′", "area_percent_of_strongest": 100, "kinetic_energy_and_motion": "N 92%; stretches Ge–N"}], "optical_modes_by_where_symmetry_allows_them": {"Raman and infrared": "16A′ + 8A″"}, "mean_electronic_permittivity": 5.58}, "ground_state": {"method": "r²SCAN", "program": "dft", "energy_above_hull_meV_per_atom": 17, "magnetic_order": "none"}, "notes_on_the_results": {"notes": ["In the vibration at 739 cm⁻¹, with the largest move of an atom taken as 0.1 Å, the first-order changes of length include 0.00 to +0.11 Å for Ge–N (1.83 to 2.02 Å long, and changing most at 1.83), −0.08 to +0.03 Å for Mg–N (2.04 to 2.35 Å long, and changing most at 2.35) and −0.01 to +0.02 Å for Ba–N (2.80 to 3.04 Å long, and changing most at 3.04).", "For the three strongest lines, the sites with at least 15% of the kinetic energy are: N4 (73%) in the A′ line at 739 cm⁻¹; Mg2 (63%) in the A′ line at 345 cm⁻¹; N2 (89%) in the A″ line at 392 cm⁻¹. An element's sites are numbered in the structure's order.", "With a least direct gap of only 2.02 eV in r²SCAN, the Raman strengths are rough, and in our test a gap of 1.2 eV gave ZnO the wrong strongest line. They grow fast as a gap narrows, so any error in the gap shows in them, and a laser of 2.33 eV that is near the real gap, or above it, gives other strengths, by resonance.", "Polar modes are given at their transverse frequencies, with only the Raman area that is scattered within about 15 cm⁻¹ of those. Their longitudinal and oblique waves scatter at other frequencies, up to 769 cm⁻¹, and are left out of the lines, the total and the shares."]}, "run_times": {"this_property": ["r²SCAN DFPT Γ-point phonons, permittivity and Born charges with their ground state (9 atoms, 144 k-points, further k-points of its own for the field's response): 43 s on 16 vCPUs (Intel Xeon).", "r²SCAN DFPT Raman tensors and χ⁽²⁾ with their ground state (9 atoms, 147 k-points, 605-point k-mesh for the density and further k-points of its own for the field's response): 3.0 min on 16 vCPUs (AMD EPYC).", "Together these used 60 vCPU-minutes."]}}